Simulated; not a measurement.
{"formula": "Cu2HfTe2Se", "space_group": "C2/m", "property": "effective masses", "method": {"name": "r²SCAN without spin–orbit coupling or phonons, as the bare bands' conductivity masses, averaged over each edge's carriers at 300 K", "program": "The DFT code and BoltzTraP2 26.3.1"}, "notes": ["A carrier's mass is the harmonic mean over directions.", "The distance to the next band is the least at one k-point, among the states within 0.1 eV of the edge.", "Spin–orbit coupling on its heavy atoms can change the masses markedly.", "Coordinates of k are in the reciprocal axes of the conventional cell.", "The remaining notes are on the crystal's structure and ground state.", "The ground state's two gaps alone don't show whether spin–orbit coupling has inverted the bands.", "r²SCAN puts Cu's and Ag's filled d levels too high, so such a compound's gap is typically 0.6 to 1.1 eV too narrow, and can close."], "caution": "Some of these results are doubtful; see the notes after them.", "structure": {"cell": {"a": 20.429, "b": 4.021, "c": 7.226, "beta": 101.54}, "sites": [["Cu", "4i", 0.0511, 0, 0.1441], ["Cu", "4i", 0.2857, 0, 0.5787], ["Hf", "4i", 0.3557, 0, 0.9602], ["Te", "4i", 0.0741, 0, 0.8012], ["Te", "4i", 0.25, 0, 0.2158], ["Se", "4i", 0.4075, 0, 0.6716]], "relaxed_in": "r²SCAN", "starting_structure": "a calculated one from the Open Quantum Materials Database"}, "values": {"electron_mass_mₑ": 0.49, "electron_masses_by_direction_mₑ": {"along b": 0.22, "at 27° from the normal to the ab plane": 0.84, "at 9° from [10−1]": 2.1}, "electron_density_of_states_mass_mₑ": 0.74, "effective_density_of_conduction_states_at_300_K_per_cm3": 1.6e+19, "conduction_bottom_at": "zone-boundary point k = (0, 0, 0.5)", "distance_to_the_next_conduction_band_eV": 0.43, "hole_mass_mₑ": 0.26, "hole_masses_by_direction_mₑ": {"along b": 0.11, "at 8° from c": 0.59, "at 8° from the normal to the bc plane": 2.1}, "hole_density_of_states_mass_mₑ": 0.48, "effective_density_of_valence_states_at_300_K_per_cm3": 8.5e+18, "valence_top_at": "Γ", "distance_to_the_next_valence_band_eV": 0.44}, "ground_state": {"method": "r²SCAN", "program": "dft", "energy_above_hull_meV_per_atom": 32, "magnetic_order": "none"}, "notes_on_the_results": {"notes": ["The gap of these bands, 0.13 eV, is well under HSE06's with spin–orbit coupling, 0.37, so a light band's mass is probably too light."], "on_the_method": {"known_error": "These bands' gap is far from HSE06's, which our tests don't cover, and a light band's mass can then be off by a factor of two or more."}}, "run_times": {"this_property": ["r²SCAN single point with band energies, 6 runs (12 atoms, 100 k-points): from 15 s (bands at 102 k-points) to 23 s (bands at 320 k-points) on 16 vCPUs (AMD EPYC), summing to 2.0 min.", "BoltzTraP2, band interpolation and Boltzmann transport (12 atoms, 4 bands, 516 irreducible k-points): 31 s on 4 vCPUs (AMD EPYC).", "Together these used 34 vCPU-minutes."]}}